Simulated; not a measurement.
{"formula": "La2ScAu2", "space_group": "P4/mbm", "property": "Bader charges", "method": {"name": "r²SCAN, with Bader's analysis of the density", "program": "our DFT code", "known_error": "In our tests on over 100 crystals, our DFT code's and VASP's mean charges of an element differed by 0.01 e in the median, and by about 0.3 e at most, in perchlorates, where our DFT code's match a calculation with all the electrons."}, "notes": ["A Bader charge is not an oxidation state: in a salt it's usually smaller, and in an alloy it also counts how the atoms share the space.", "Our own script averages the atoms' charges, and gives any maximum of the density on a bond between two like atoms of a non-metal or metalloid to those atoms.", "Electrons between the atoms, as in an electride, count as an atom's unless the density has a maximum there.", "The values leave out spin–orbit coupling."], "caution": "The crystal's structure or ground state is in some doubt; see the notes after the results.", "values": {"mean_charges_e": {"La": 1.35, "Sc": 0.84, "Au": -1.77}, "mean_basin_volumes_Å3": {"La": 23.8, "Sc": 21.7, "Au": 32.8}}, "structure": {"cell": {"a": 8.193, "c": 4.021}, "sites": [["La", "4g", 0.1704, 0.6704, 0], ["Sc", "2b", 0, 0, 0.5], ["Au", "4h", 0.3675, 0.8675, 0.5]], "relaxed_in": "r²SCAN", "starting_structure": "a calculated one from the Alexandria database"}, "ground_state": {"method": "r²SCAN", "program": "our DFT code", "energy_above_hull_meV_per_atom": 89, "magnetic_order": "ferromagnetic", "kind_of_order_is_decided_in_this_method": false}, "notes_on_the_results": {"notes": ["The remaining notes are on the crystal's structure and ground state.", "DFT often gives a metal weak moments that the real one lacks, so this one's may not be real."]}, "run_times": {"this_property": ["Our DFT code, r²SCAN single point with Bader charges (10 atoms, 350 k-points, spin-polarised): 50 s on 16 vCPUs (AMD EPYC)."]}}